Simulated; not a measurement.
{"formula": "MnCr2AsO8", "space_group": "Cmmm", "property": "relaxed structure and formation energy", "method": {"name": "r²SCAN+U (U = 1.7 eV on Mn and 1 eV on Cr)", "program": "dft", "known_error": "On oxides and halides with a U in our tests, it missed measured formation enthalpies by 0.03 eV per atom and volumes by 1% on average. Its competing phases and elements may have used any of our builds. Put on one zero, their energies agreed within 0.13 meV per atom in nine of ten, but about one magnetic run in fifty ended in another state."}, "notes": ["A learned potential took the relaxation's first steps, and DFT finished it. No distortion of lower symmetry was looked for, except any that an order of spins or orbitals brings, so the crystal may be unstable against one.", "The hull is built from a list of measured and predicted phases of these elements, in the same method. Most of those were relaxed by a learned potential and then loosely by DFT, which in a few left the potential's cell as it was.", "The energies of the metals with a U, and of O₂, F₂ and Cl₂, each have a shift that is fitted to measured formation enthalpies.", "The states at the Fermi level are averaged over about 0.1 eV.", "A label such as O1 counts that element's sites, in the structure's order.", "The formation energy is relative to Mn's fitted energy, Cr's fitted energy, black As (not its usual form) and O₂'s fitted energy.", "Our list of phases has no other structure of this formula, so none was compared.", "r²SCAN+U can choose the wrong magnetic order, or give one to a crystal that really has none."], "caution": "Some of these results are doubtful; see the notes after them.", "structure": {"cell": {"a": 6.2, "b": 6.302, "c": 5.788}, "sites": [["Mn", "2a", 0, 0, 0], ["Cr", "4l", 0, 0.5, 0.2483], ["As", "2d", 0, 0, 0.5], ["O", "4g", 0.3015, 0, 0], ["O", "4h", 0.2945, 0, 0.5], ["O", "8n", 0, 0.1889, 0.2572]], "relaxed_in": "r²SCAN+U (U = 1.7 eV on Mn and 1 eV on Cr)", "before_relaxation": {"source": "a calculated one from the Alexandria database", "space_group": "Cmmm", "cell": {"a": 6.313, "b": 6.433, "c": 5.916}, "sites": [["Mn", "2a", 0, 0, 0], ["Cr", "4l", 0, 0.5, 0.2498], ["As", "2d", 0, 0, 0.5], ["O", "4g", 0.3026, 0, 0], ["O", "4h", 0.2951, 0, 0.5], ["O", "8n", 0, 0.1878, 0.2596]]}}, "values": {"formation_energy_eV_per_atom": -1.889, "energy_above_hull_meV_per_atom": 13, "band_gap_eV": 0.0, "states_at_fermi_level_per_eV_per_atom": 0.18, "unenhanced_sommerfeld_coefficient_mJ_per_K2_per_mol_of_atoms": 0.43, "density_g_per_cm3": 5.31, "volume_Å3_per_atom": 9.42, "magnetic_order": "ferrimagnetic", "kind_of_order_is_decided_in_this_method": true, "net_moment_μB_per_formula_unit": 2.0, "dimensions_of_bonding": 3, "is_polar": false, "nearest_neighbours_Å": {"As–O": 1.83, "Mn–O": 1.87, "Cr–O": 1.89}, "neighbours": {"Mn": "6 O (2 at 1.87 and 4 at 1.91 Å) [MnO₆ octahedron, angles 77 to 103°]", "Cr": "6 O (2 at 1.89, 2 at 1.94 and 2 at 1.96 Å) [CrO₆ octahedron, angles 81 to 98°]", "As": "6 O (2 at 1.83 and 4 at 1.84 Å) [AsO₆ octahedron, angles 81 to 99°]", "O1": "1 Mn at 1.87 Å and 2 Cr at 1.89 Å", "O2": "1 As at 1.83 Å and 2 Cr at 1.94 Å", "O3": "1 As at 1.84 Å, 1 Mn at 1.91 Å and 1 Cr at 1.96 Å"}, "shortest_distances_of_other_pairs_Å": {"Cr–Cr": 2.87, "Mn–Cr": 3.42}, "lowest_mixture_of_other_formulas": [{"formula": "Cr2AsO6", "space_group": "P2_1", "share_of_atoms": 0.75, "formation_energy_eV_per_atom": -1.924, "structure_is_from": "our own calculations"}, {"formula": "MnO2", "space_group": "P4_2/mnm", "share_of_atoms": 0.25, "formation_energy_eV_per_atom": -1.836, "structure_is_from": "the Materials Project"}], "energy_above_that_mixture_meV_per_atom": 13}, "notes_on_the_results": {"notes": ["Through its 6 O, Mn shares edges with 2 As, and corners with 8 Cr. Through its 6 O, Cr shares edges with 2 Cr, and corners with 4 Mn and 4 As. Through its 6 O, As shares edges with 2 Mn, and corners with 8 Cr.", "Occupations of the d shells' natural orbitals, out of 1 for each spin, with U = 1 eV on Cr and 1.7 eV on Mn: Mn, majority 0.99 × 3, 0.45, 0.43 and minority 0.34, 0.33, 0.22, 0.15, 0.06; Cr, majority 0.97, 0.90, 0.81, 0.34, 0.33 and minority 0.28, 0.26, 0.13, 0.12, 0.09.", "The electrons with a U may settle in several states, and this is the lowest that a search found in this cell.", "It has no gap, as the valence and conduction bands overlap, by at least 0.45 eV.", "The crystal comes out as a metal with its U, which suits insulators: a U favours moments, and an order of charges or orbitals that would open a gap can be missed."]}, "run_times": {"relaxation_and_ground_state": ["The learned potential PET-OMat, first guess at the structure, which DFT may not use (12 atoms): 10 s on 4 vCPUs (Intel Xeon).", "r²SCAN+U single point, 22 runs: from 9 s (12 atoms, 54 k-points, spin-polarised, light settings) to 22 s (12 atoms, 150 k-points, spin-polarised, light settings) on 4 vCPUs (AMD EPYC), summing to 5.2 min.", "r²SCAN+U single point, 13 runs (spin-polarised): from 8 s (24 atoms, 96 k-points, light settings) to 49 s (24 atoms, 384 k-points) on 16 vCPUs (AMD EPYC), summing to 4.3 min.", "r²SCAN+U search for the lowest filling of the orbitals, 2 runs (12 atoms, 32 k-points, spin-polarised, light settings): 11 to 22 s each on 4 vCPUs (AMD EPYC).", "r²SCAN+U relaxation, 4 runs (spin-polarised): from 19 s (12 atoms, 360 k-points, 6 steps) to 62 s (24 atoms, 180 k-points, 8 steps) on 16 vCPUs (AMD EPYC), summing to 2.3 min.", "r²SCAN+U single point with band energies, 3 runs (12 atoms, 768 k-points, spin-polarised): from 14 s (bands at 10 k-points) to 32 s (bands at 308 k-points) on 16 vCPUs (AMD EPYC), summing to 61 s.", "Together these used 2.4 vCPU-hours."]}}